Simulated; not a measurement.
{"formula": "CeS", "space_group": "Fm-3m", "property": "relaxed structure and ground state", "method": {"name": "LDA", "program": "dft", "in_general": "The crystal is relaxed with density functional theory in a plane-wave PAW code, using LDA, the local density approximation, with spin. DFT starts from a learned potential's guess (PET-MAD or PET-OMat) where that lies near the starting structure, and from the starting structure too where the guess goes far. A few collinear magnetic orders are tried wherever a moment survives, and the relaxation keeps the starting symmetry unless such an order lowers it. All this is at 0 K, for perfectly ordered crystals, without zero-point energy, spin–orbit coupling, a Hubbard U or long-range dispersion forces.", "caveats": ["Its PAW files were made for PBE, and in tests two programs' LDA formation energies typically differed by 0.01 eV per atom, and by 0.02 in oxides."]}, "notes": ["Ce's 4f electrons are in the valence. Functionals often place such levels poorly, and we haven't tested LDA on them."], "values": {"volume_Å3_per_atom": 21.56, "density_g_per_cm3": 6.63, "formation_energy_eV_per_atom": -2.115, "band_gap_eV": 0.0, "magnetic_order": "none"}, "structure": {"cell": {"a": 5.567}, "sites": [["Ce", "4a", 0, 0, 0], ["S", "4b", 0.5, 0.5, 0.5]], "relaxed_in": "LDA", "starting_structure": "a measured one from the Crystallography Open Database", "before_relaxation": {"space_group": "Fm-3m", "cell": {"a": 5.778}, "sites": [["Ce", "4a", 0, 0, 0], ["S", "4b", 0.5, 0.5, 0.5]]}}, "measured": ["Measured at an unlisted temperature: a = 5.778 Å (Wyckoff, Crystal Structures, volume 1, 1963; COD 9008614). The relaxed volume is 10.6% smaller."], "notes_on_the_results": {"notes": ["Relaxed CeS: space group Fm-3m, 2 atoms in the primitive cell, 21.56 Å³ per atom, 6.63 g/cm³", "Neighbours: Ce has 6 S at 2.78 Å and 12 Ce at 3.94 Å [CeS₆ octahedron]. S has 6 Ce at 2.78 Å.", "Formation energy: −2.115 eV per atom, from fcc Ce (space group Fm-3m) and orthorhombic S₈ (space group Fddd).", "Magnetism: no moments. No lower state came from starting with parallel or opposed spins. The first, coarse run had moments, which died in the relaxation.", "Band gap (LDA): none, so it is a metal. The density of states at the Fermi level, averaged over about 0.1 eV, is 1.66 per eV per atom."]}, "run_times": {"this_calculation": ["LDA single point, 8 runs: from 1 s (2 atoms, 11×11×11 k-mesh, light settings) to 20 s (4 atoms, 864 k-points, spin-polarised, light settings) on 4 vCPUs, summing to 46 s.", "LDA relaxation, 3 runs (2 atoms): from 4 s (17×17×17 k-mesh, 4 steps) to 15 s (13×13×13 k-mesh, spin-polarised, 5 steps) on 4 vCPUs, summing to 30 s.", "LDA single point with band energies (2 atoms, 1,024 k-points, bands at 177 k-points): 2 s on 4 vCPUs (AMD EPYC).", "Together these used 5.2 vCPU-minutes."]}}